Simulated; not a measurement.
{"material": "amorphous SiO₂/largely crystalline HfO₂ with an oxide layer of 75% Ta and 25% Sr", "family": "dipole layers between amorphous silica and largely crystalline hafnia", "design": {"dopant": "Ta", "codopant": "Sr", "share": 25}, "added_cations_1e14_per_cm2": {"Sr": 1.81, "Ta": 5.44}, "method": "Learned potentials made this structure. NEP89 quenched the two films, and PET-MAD relaxed them, and then, with every mass set to 25 u, melted the middle of the stack at 5000 K, held it at 3200 K for 4.5 ps, cooled it to 1400 K in 9 ps and then to 100 K, and relaxed it. r²SCAN at 500 eV (PAW, Γ point, dipole correction) then relaxed it for up to 12 steps, towards 0.12 eV/Å. Atoms tagged 0 stayed where the potentials put them, and those tagged 2 moved as one body. The undoped stacks' and crystalline oxides' values were calculated beforehand in the DFT code, with the same PAW files. A threshold shift is the vacuum step of a blank, which is the same stack with a layer of HfO₂, less this stack's.", "check_against_measurements": "This method missed its check: for six elements, differences between mean shifts were 0.32 V off, where 0.25 was allowed and predicting no change gives 0.44. That supports a large change's direction, and not its size. The other quantities are unchecked. Measured with Sr alone, in other stacks: the most negative of five caps of unknown dose (Kirsch et al., Applied Physics Letters, 2008), whose shifts were 0.25 to 0.6 V in size (Sivasubramani et al., VLSI Symposium 2007).", "limits": "There is no silicon channel, gate metal or fixed charge, and the layer was put at the interface by hand. The potentials have no explicit long-range electrostatics. PET-MAD's energies favour large dipoles more than r²SCAN's do, so it probably exaggerates differences between layers. The slab's free faces can set its gap. The melt's height is fixed by an assumed volume for each oxide, which the added thickness mostly repeats.", "note": "This is one small glass. Its step scatters from glass to glass by 0.6 to 1.2 V, depending on the layer, so only the mean of many is a prediction. A state's shares are as the DFT code divides it among the atoms, and another division would give other shares.", "zero_of_the_shifts": "The blank only adds HfO₂ to HfO₂, which should shift nothing, yet its vacuum step lies 0.26 ± 0.05 V from that of the stack with no layer, for an unknown cause. So the zero of these shifts is unsure by about that much, and those from the blank were mostly more negative than the measured ones.", "threshold_shift_of_all_cells_V": {"mean": -0.465, "standard_error": 0.065, "cells": 127, "mean_from_the_stack_with_no_layer": -0.205}, "r2SCAN": {"vacuum_step_hafnia_less_silica_eV": -1.282, "slab_gap_eV": 4.142, "highest_filled_state_shares": {"O": 0.95, "Si": 0.0, "Hf": 0.05, "Ta": 0.0, "Sr": 0.0}, "lowest_empty_state_shares": {"O": 0.36, "Si": 0.0, "Hf": 0.21, "Ta": 0.43, "Sr": 0.0}, "threshold_shift_V": -0.398, "largest_force_left_eV_per_angstrom": 0.208, "dopants": {"Sr": {"effective_coordination_number": 6.14, "oxygen_bond_angstrom": 2.57, "share_of_its_oxygens_on_Si": 0.15, "share_of_its_oxygens_on_Hf": 0.92}, "Ta": {"effective_coordination_number": 4.86, "oxygen_bond_angstrom": 1.919, "share_of_its_oxygens_on_Si": 0.37, "share_of_its_oxygens_on_Hf": 0.6}}, "Si_O_Si_bridges": 42, "oxygens_on_one_Si": 12, "O_O_bonds": 0}, "structure_from_the_learned_potentials": {"cell_angstrom": [10.5, 10.5, 30.0], "elements": "O O Si O O Si O Si Si O O O Si O O O O O O O O O O Si O O O O O Si Si O Si Si O O O O Si O O O O Si Si O Si Si Si O O Si Si O Si O O O Si O O O Si O Si O O Si O O O Si O O Hf O O O Hf O Hf O O O O O O Hf O O Hf O O O O O Hf O Hf O Hf O Hf O Hf Hf O Hf Hf Hf O Hf O O Hf O O Hf O Hf O Hf O O O O O O O O Hf Hf O Hf O O O O Hf O Hf O O O O Ta O O O Sr O O O O O O Sr O Ta Ta Ta Ta Ta O O O O O O", "tags": "1011100100000111101111000110011001011110001000101000001011010010000110101212212112111221121111211222112222122221212121221122122111121112222112121111111111111111111111111", "positions_angstrom": [[6.583, 7.377, 11.504], [4.267, 9.809, 8.952], [2.839, 1.2, 12.097], [9.339, 5.506, 13.48], [1.615, 0.752, 13.028], [1.011, 0.326, 6.904], [6.202, 9.382, 7.031], [7.906, 0.23, 12.304], [4.406, 6.244, 7.373], [1.91, 1.123, 5.803], [3.037, 5.492, 7.764], [6.726, 3.792, 5.344], [10.164, 8.204, 6.792], [0.973, 6.65, 10.408], [9.855, 3.006, 13.834], [4.189, 0.843, 12.954], [8.646, 3.842, 11.532], [7.624, 4.59, 7.762], [2.522, 8.481, 10.007], [6.76, 10.477, 13.364], [2.799, 2.752, 11.768], [2.708, 0.51, 10.647], [8.337, 10.475, 8.022], [10.288, 6.881, 9.333], [7.386, 8.302, 9.07], [1.907, 3.953, 9.528], [8.12, 9.475, 11.299], [5.408, 3.419, 7.625], [9.9, 5.67, 8.327], [1.666, 7.893, 11.217], [5.904, 7.266, 12.974], [10.489, 1.35, 7.61], [3.357, 1.663, 6.33], [2.04, 4.024, 11.14], [8.288, 2.269, 6.69], [0.623, 4.216, 11.867], [3.002, 5.199, 11.664], [5.622, 9.671, 18.709], [7.783, 8.052, 10.604], [9.252, 4.658, 5.84], [2.946, 2.609, 7.611], [0.332, 9.541, 6.179], [2.574, 7.521, 12.503], [2.288, 4.052, 7.939], [7.985, 3.82, 6.372], [8.599, 2.178, 9.326], [7.83, 2.826, 10.596], [4.647, 9.438, 7.411], [2.768, 9.954, 9.458], [0.233, 6.815, 6.157], [1.908, 10.267, 8.129], [6.268, 4.406, 8.615], [8.918, 1.454, 7.928], [4.84, 5.424, 6.007], [1.644, 5.562, 15.817], [10.433, 8.205, 8.406], [0.704, 9.059, 11.767], [6.556, 3.698, 10.034], [7.622, 9.087, 7.685], [9.054, 7.073, 10.428], [4.16, 0.255, 6.558], [5.475, 5.844, 8.582], [9.748, 4.124, 12.689], [4.175, 7.852, 7.164], [10.364, 5.351, 6.795], [8.543, 8.26, 6.632], [1.026, 4.237, 6.938], [3.185, 6.095, 12.983], [4.807, 6.098, 13.18], [4.233, 2.712, 5.414], [7.447, 1.556, 11.508], [5.255, 3.833, 6.029], [0.268, 1.549, 16.403], [6.668, 0.736, 24.596], [6.782, 2.921, 20.523], [6.671, 4.236, 24.606], [1.416, 0.734, 24.597], [8.641, 2.16, 20.089], [2.712, 9.476, 24.228], [2.715, 7.313, 19.879], [9.545, 3.945, 19.265], [9.438, 2.484, 22.837], [8.053, 7.852, 18.508], [2.779, 0.752, 20.581], [8.322, 9.982, 20.306], [9.109, 7.736, 24.649], [6.716, 5.982, 22.644], [6.599, 1.747, 16.871], [6.063, 2.136, 18.885], [6.712, 9.486, 22.639], [4.331, 5.874, 20.36], [3.6, 10.026, 15.412], [5.544, 0.606, 20.938], [2.657, 4.668, 20.527], [6.717, 2.492, 22.642], [0.511, 4.44, 15.773], [1.846, 2.663, 20.483], [1.464, 5.98, 22.644], [2.714, 2.48, 24.23], [6.668, 7.737, 24.598], [9.844, 7.57, 17.604], [0.24, 4.2, 20.988], [7.964, 9.482, 24.223], [4.184, 9.478, 22.837], [0.05, 0.734, 23.123], [7.965, 2.482, 24.227], [10.375, 5.917, 18.916], [7.965, 5.983, 24.23], [2.713, 5.978, 24.232], [0.05, 7.733, 23.124], [3.858, 7.73, 24.655], [7.045, 8.996, 17.122], [3.862, 4.228, 24.656], [8.778, 8.568, 16.089], [5.299, 7.73, 23.127], [5.411, 7.652, 20.939], [4.187, 5.98, 22.844], [2.209, 0.603, 16.433], [1.416, 7.73, 24.6], [0.053, 4.233, 23.127], [5.307, 4.208, 21.058], [1.494, 9.552, 20.324], [9.109, 0.73, 24.648], [9.436, 9.484, 22.831], [0.458, 2.338, 19.091], [3.857, 0.725, 24.65], [1.467, 2.49, 22.643], [5.582, 3.595, 16.566], [0.082, 9.472, 18.728], [1.029, 9.916, 15.245], [6.474, 9.334, 20.517], [5.304, 4.232, 23.131], [4.451, 1.375, 17.172], [4.3, 0.8, 19.125], [8.135, 0.541, 17.827], [4.189, 2.483, 22.843], [1.463, 9.481, 22.641], [9.112, 4.231, 24.65], [5.298, 0.73, 23.125], [3.316, 2.721, 18.984], [1.164, 6.112, 20.498], [1.42, 4.233, 24.605], [2.663, 10.152, 18.259], [9.437, 5.983, 22.84], [0.228, 0.508, 20.911], [8.89, 6.962, 14.624], [7.94, 2.314, 15.555], [6.22, 0.009, 15.851], [8.963, 3.666, 17.422], [3.562, 7.704, 17.375], [9.295, 0.346, 13.161], [1.125, 6.979, 16.485], [5.009, 8.546, 13.437], [2.889, 5.12, 16.797], [2.678, 2.585, 16.08], [7.117, 7.138, 14.048], [6.898, 5.515, 17.56], [0.38, 7.894, 21.015], [5.058, 10.222, 14.218], [3.826, 3.465, 17.244], [0.357, 9.88, 13.498], [9.399, 0.551, 19.278], [9.753, 2.928, 15.773], [7.713, 4.515, 19.797], [10.114, 8.095, 13.856], [2.39, 5.728, 14.348], [4.703, 5.443, 18.557], [8.985, 6.138, 16.315], [5.85, 7.611, 16.658]]}, "structure_after_r2SCAN": {"cell_angstrom": [10.5, 10.5, 30.0], "elements": "O O Si O O Si O Si Si O O O Si O O O O O O O O O O Si O O O O O Si Si O Si Si O O O O Si O O O O Si Si O Si Si Si O O Si Si O Si O O O Si O O O Si O Si O O Si O O O Si O O Hf O O O Hf O Hf O O O O O O Hf O O Hf O O O O O Hf O Hf O Hf O Hf O Hf Hf O Hf Hf Hf O Hf O O Hf O O Hf O Hf O Hf O O O O O O O O Hf Hf O Hf O O O O Hf O Hf O O O O Ta O O O Sr O O O O O O Sr O Ta Ta Ta Ta Ta O O O O O O", "tags": "1011100100000111101111000110011001011110001000101000001011010010000110101212212112111221121111211222112222122221212121221122122111121112222112121111111111111111111111111", "positions_angstrom": [[6.481, 7.136, 11.324], [4.267, 9.809, 8.952], [2.723, 1.19, 12.088], [9.156, 5.357, 13.471], [1.639, 0.505, 13.049], [1.011, 0.326, 6.904], [6.202, 9.382, 7.031], [7.831, 0.124, 12.226], [4.406, 6.244, 7.373], [1.91, 1.123, 5.803], [3.037, 5.492, 7.764], [6.726, 3.792, 5.344], [10.164, 8.204, 6.792], [1.036, 6.647, 10.309], [10.042, 2.926, 13.655], [4.156, 0.944, 12.856], [8.487, 3.666, 11.596], [7.624, 4.59, 7.762], [2.612, 8.518, 10.09], [6.725, 10.419, 13.325], [2.386, 2.719, 11.889], [2.685, 0.584, 10.599], [8.337, 10.475, 8.022], [10.288, 6.881, 9.333], [7.386, 8.302, 9.07], [1.895, 3.919, 9.513], [8.022, 9.273, 11.369], [5.408, 3.419, 7.625], [9.9, 5.67, 8.327], [1.64, 7.882, 11.17], [5.77, 7.215, 12.786], [10.489, 1.35, 7.61], [3.357, 1.663, 6.33], [1.888, 4.033, 11.116], [8.288, 2.269, 6.69], [0.423, 4.406, 11.658], [2.937, 5.123, 11.661], [5.436, 9.582, 18.393], [7.728, 7.906, 10.574], [9.252, 4.658, 5.84], [2.946, 2.609, 7.611], [0.332, 9.541, 6.179], [2.393, 7.454, 12.533], [2.288, 4.052, 7.939], [7.985, 3.82, 6.372], [8.599, 2.178, 9.326], [7.726, 2.717, 10.567], [4.647, 9.438, 7.411], [2.774, 9.974, 9.46], [0.233, 6.815, 6.157], [1.908, 10.267, 8.129], [6.268, 4.406, 8.615], [8.918, 1.454, 7.928], [4.84, 5.424, 6.007], [1.453, 5.442, 15.778], [10.433, 8.205, 8.406], [0.586, 9.018, 11.594], [6.493, 3.642, 10.014], [7.622, 9.087, 7.685], [9.048, 6.99, 10.418], [4.16, 0.255, 6.558], [5.475, 5.844, 8.582], [9.669, 4.081, 12.601], [4.175, 7.852, 7.164], [10.364, 5.351, 6.795], [8.543, 8.26, 6.632], [1.026, 4.237, 6.938], [3.035, 6.031, 12.983], [4.653, 6.121, 13.195], [4.233, 2.712, 5.414], [7.314, 1.365, 11.336], [5.255, 3.833, 6.029], [0.122, 1.361, 16.166], [6.492, 0.681, 24.24], [6.561, 2.853, 20.171], [6.495, 4.18, 24.25], [1.241, 0.678, 24.241], [8.444, 2.141, 19.79], [2.537, 9.421, 23.872], [2.473, 7.362, 19.647], [9.305, 3.903, 18.906], [9.262, 2.428, 22.481], [7.809, 7.922, 18.337], [2.621, 0.693, 20.253], [8.19, 10.023, 20.043], [8.934, 7.68, 24.293], [6.54, 5.927, 22.289], [6.598, 1.788, 16.528], [5.852, 2.093, 18.517], [6.537, 9.43, 22.283], [4.136, 5.903, 20.073], [3.493, 9.764, 15.146], [5.421, 0.55, 20.574], [2.456, 4.634, 20.105], [6.541, 2.437, 22.287], [0.301, 4.324, 15.812], [1.64, 2.588, 20.114], [1.289, 5.924, 22.289], [2.539, 2.424, 23.874], [6.493, 7.682, 24.242], [9.641, 7.57, 17.464], [0.033, 4.124, 20.627], [7.788, 9.427, 23.867], [4.009, 9.423, 22.481], [-0.125, 0.678, 22.767], [7.79, 2.426, 23.871], [10.098, 5.857, 18.648], [7.789, 5.927, 23.874], [2.538, 5.922, 23.876], [-0.126, 7.677, 22.768], [3.682, 7.674, 24.299], [6.875, 9.007, 16.834], [3.687, 4.173, 24.301], [8.652, 8.52, 15.875], [5.123, 7.675, 22.771], [5.227, 7.639, 20.643], [4.012, 5.925, 22.488], [2.088, 0.39, 16.125], [1.241, 7.674, 24.244], [-0.122, 4.178, 22.771], [5.106, 4.175, 20.682], [1.359, 9.435, 19.992], [8.934, 0.675, 24.292], [9.26, 9.428, 22.475], [0.237, 2.29, 18.727], [3.682, 0.669, 24.294], [1.292, 2.434, 22.288], [5.374, 3.492, 16.207], [-0.106, 9.409, 18.433], [0.88, 9.63, 15.129], [6.391, 9.233, 20.149], [5.128, 4.177, 22.775], [4.205, 1.213, 16.846], [4.146, 0.712, 18.83], [7.985, 0.5, 17.53], [4.014, 2.427, 22.487], [1.287, 9.425, 22.285], [8.937, 4.176, 24.295], [5.123, 0.675, 22.769], [3.087, 2.618, 18.59], [0.955, 6.041, 20.177], [1.244, 4.177, 24.249], [2.495, 10.011, 17.983], [9.262, 5.927, 22.485], [0.1, 0.494, 20.566], [8.724, 6.906, 14.494], [7.867, 2.163, 15.068], [6.054, 0.034, 15.649], [8.553, 3.367, 17.115], [3.463, 7.716, 17.097], [9.257, 0.316, 13.009], [0.964, 6.873, 16.401], [4.936, 8.589, 13.0], [2.705, 4.892, 16.688], [2.495, 2.363, 15.535], [6.996, 7.127, 13.839], [6.628, 5.475, 17.198], [0.143, 7.833, 20.666], [4.955, 10.164, 13.997], [3.592, 3.164, 16.78], [0.237, 9.722, 13.365], [9.268, 0.559, 18.987], [9.648, 2.76, 15.531], [7.488, 4.457, 19.415], [9.98, 7.945, 13.634], [2.2, 5.593, 14.3], [4.632, 5.889, 18.292], [8.779, 6.094, 16.19], [5.73, 7.649, 16.218]]}, "run_times": ["melt and quench of 2 cells with the learned potential PET-MAD, 64 runs (169 atoms): 2,132 to 3,980 s each on 4 vCPUs (AMD EPYC, Intel Xeon).", "r²SCAN relaxation, 128 runs (169 atoms): 130 to 752 s each on 16 vCPUs (AMD EPYC, Intel Xeon).", "HSE06 single point, 4 runs (169 atoms): 419 to 652 s each on 16 vCPUs (AMD EPYC)."]}